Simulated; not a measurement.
{"formula": "Na4Ce3BiS8", "space_group": "R-3m", "property": "effective masses", "method": {"name": "r²SCAN without spin–orbit coupling or phonons, as the bare bands' conductivity masses, averaged over each edge's carriers at 300 K", "program": "The DFT code and BoltzTraP2 26.3.1"}, "notes": ["A carrier's mass is the harmonic mean over directions.", "The distance to the next band is the least at one k-point, among the states within 0.1 eV of the edge.", "The masses are averaged over magnetic domains.", "A density-of-states mass is that of one band with both spins which would hold as many carriers.", "Spin–orbit coupling on its heavy atoms can change the masses markedly.", "The moments are held in their order, which a real crystal may have lost at 300 K. Another order, even of nearly the same energy, can halve or double a heavy mass.", "Values are capped at 50 mₑ. A heavier mass is only rough, and the interpolation's noise can make it far too light.", "The calculated cell is nearly 4 copies of a smaller one. That folds the bands, so the next band can be the same one, brought from another wavevector.", "The remaining notes are on the crystal's structure and ground state.", "r²SCAN leaves the 4f electron of trivalent Ce at the Fermi level, which can make an insulator a metal. A partly filled 4f shell has several states in r²SCAN, and a calculation can end in one that is up to 0.1 eV per atom above the lowest.", "The ground state's two gaps alone don't show whether spin–orbit coupling has inverted the bands.", "With spin–orbit coupling a gap in r²SCAN is usually too narrow, unless the bands are inverted, so it needn't be nearer the real one than the gap without.", "r²SCAN can choose the wrong magnetic order, or give one to a crystal that really has none."], "caution": "Some of these results are doubtful; see the notes after them.", "values": {"electron_mass_mₑ": 6.0, "electron_masses_by_direction_mₑ": {"in the ab plane": 4.4, "along c": 26}, "electron_density_of_states_mass_mₑ": 2.7, "effective_density_of_conduction_states_at_300_K_per_cm3": 1.1e+20, "distance_to_the_next_conduction_band_of_its_spin_eV": 0.04, "distance_to_the_conduction_bottom_of_the_other_spin_eV": 0.06, "hole_mass_mₑ": "over 50", "hole_masses_by_direction_mₑ": {"in the ab plane": "over 50", "along c": "over 50"}, "hole_density_of_states_mass_mₑ": 19, "effective_density_of_valence_states_at_300_K_per_cm3": 2e+21, "distance_to_the_next_valence_band_of_its_spin_eV": 0.0, "distance_to_the_valence_top_of_the_other_spin_eV": 0.04}, "structure": {"cell": {"a": 8.284, "c": 19.917}, "sites": [["Na", "3a", 0, 0, 0], ["Na", "9e", 0.5, 0, 0], ["Ce", "9d", 0.5, 0, 0.5], ["Bi", "3b", 0, 0, 0.5], ["S", "6c", 0, 0, 0.2448], ["S", "18h", 0.1681, 0.8319, 0.0877]], "relaxed_in": "r²SCAN", "starting_structure": "a calculated one from the Alexandria database"}, "ground_state": {"method": "r²SCAN", "program": "dft", "energy_above_hull_meV_per_atom": 0, "magnetic_order": "ferrimagnetic", "kind_of_order_is_decided_in_this_method": false}, "notes_on_the_results": {"notes": ["Holes: 55 mₑ in the ab plane and 620 along c, with a harmonic mean of 79. Their density-of-states mass, that of one band with both spins which would hold as many carriers as all their valleys do, is 18.8 mₑ. At the edge's own wavevector, the next band of its spin lies 0.09 eV lower. Among the states within 0.1 eV of the edge, that vertical distance falls to zero. The other spin's edge lies about 0.04 eV lower.", "The gap of these bands, 0.87 eV, is well under HSE06's, 3.17, so their edges may be other states than the real ones, or have other shapes.", "The conduction band may be cerium's 4f, which r²SCAN misplaces.", "The remaining notes are on the crystal's structure and ground state.", "The magnetic order is undecided, since the lowest states are too close to rank with confidence.", "The magnetic order is in doubt, since the runs that ranked the orders may have filled the orbitals differently.", "Beside the open 4f shell of trivalent Ce, the gap in r²SCAN usually opens at the 4f levels, and one of this size was typically a third of HSE06's in our tests."], "on_the_method": {"known_error": "We have no test on magnets or on bands as narrow as its electrons' and holes', whose masses depend strongly on the functional, and whose real carriers often hop as small polarons."}}, "run_times": {"this_property": ["r²SCAN single point with band energies, 5 runs (16 atoms, 128 k-points, spin-polarised): from 2.4 min (bands at 39 k-points) to 3.8 min (bands at 320 k-points) on 16 vCPUs (Intel Xeon), summing to 16 min.", "BoltzTraP2, band interpolation and Boltzmann transport (16 atoms, 18 bands, 330 irreducible k-points): 5 s on 4 vCPUs (Intel Xeon).", "Together these used 4.1 vCPU-hours."]}}